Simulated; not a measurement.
{"formula": "YScHf2P4", "space_group": "P2/m", "property": "orbital make-up of the electronic states", "method": {"name": "r²SCAN, with Löwdin's projections of the states", "program": "our DFT code", "known_error": "In our tests on 61 crystals, our DFT code and VASP agreed within 0.05 eV on a centre and 1 point on a share nine times in ten, but another choice of orbitals often changes a share by 10 to 60% of itself, and typically moves a centre by 0.1 eV, or by 0.3 for an early metal's d and 0.7 for a metal's p."}, "notes": ["Our DFT code projects the states on free atoms' orbitals, made orthogonal by Löwdin's method, and our own script averages over energy, so counts and shares are approximate.", "A shell's centre is the mean energy of the middle 80% of its filled states, over all its element's atoms, and its marks are the means around their 10% and 90% points. Its count includes its share of the bonds, so a formally empty shell has one too.", "Energies are from the Fermi level, and states are counted down to −17 eV. A shell may have gaps between its marks, so its centre is a mean and needn't be a level. Weight in a distant band can pull a mark far out, and the centre too.", "Densities of states are of both spins, and are converged to about 5%, except beside narrow peaks and in dips. Those at the Fermi level are averaged over about 0.1 eV, so beside a steep edge they take in its tail.", "The rest of the states lies in shells that aren't named, such as most elements' outer s, or in no orbital, as between the atoms. Most metals' empty p shells aren't projected on, so their neighbours' counts and shares take in part of that weight.", "The d shells of Y and Sc are wide enough to take in part of the neighbours' states, so their weight in the filled states and at the Fermi level can be too high.", "These states are calculated without spin–orbit coupling, which would split Hf 5d."], "structure": {"cell": {"a": 6.532, "b": 3.774, "c": 6.594, "beta": 109.29}, "sites": [["Y", "1a", 0, 0, 0], ["Sc", "1e", 0.5, 0.5, 0], ["Hf", "1f", 0, 0.5, 0.5], ["Hf", "1g", 0.5, 0, 0.5], ["P", "2m", 0.2532, 0, 0.7411], ["P", "2n", 0.2606, 0.5, 0.2636]], "relaxed_in": "r²SCAN", "starting_structure": "a calculated one from the Alexandria database"}, "values": {"filled_shells": {"Y 4d": {"electrons_per_atom": 2.2, "centre_eV": null, "lower_mark_eV": null, "upper_mark_eV": -1.1}, "Sc 3d": {"electrons_per_atom": 1.8, "centre_eV": -3.16, "lower_mark_eV": null, "upper_mark_eV": -0.6}, "Hf 5d": {"electrons_per_atom": 3.0, "centre_eV": null, "lower_mark_eV": null, "upper_mark_eV": -0.9}, "P 3p": {"electrons_per_atom": 3.9, "centre_eV": -3.78, "lower_mark_eV": -5.5, "upper_mark_eV": -2.2}}, "states_at_the_fermi_level_per_eV_per_atom": 0.36, "mean_states_per_eV_per_atom_in_ranges_from_the_fermi_level": {"−1.5 to 0 eV": 0.18, "−0.3 to 0 eV": 0.31, "0 to 0.3 eV": 0.35, "0 to 1.5 eV": 0.49}, "shares_at_the_fermi_level_percent": {"Hf 5d": 48, "Sc 3d": 17, "P 3p": 15, "Y 4d": 12, "the rest": 7}, "states_at_the_fermi_level_per_eV_per_atom_of_its_element": {"Y 4d": 0.35, "Sc 3d": 0.49, "Hf 5d": 0.69, "P 3p": 0.11}}, "ground_state": {"method": "r²SCAN", "program": "our DFT code", "energy_above_hull_meV_per_atom": 25, "magnetic_order": "none"}, "notes_on_the_results": {"notes": ["Part of Y 4d lies far down, among the s bands, which pull its lower mark down to −10.3 eV, and can pull its centre too, which comes out at −4.04 eV, so neither is given as a value.", "Part of Hf 5d lies far down, among the s bands, which pull its lower mark down to −9.6 eV, and can pull its centre too, which comes out at −3.98 eV, so neither is given as a value.", "Part of Sc 3d lies far down, among the s bands, which pull its lower mark down to −7.9 eV, so that isn't given as a value.", "Within 1.5 eV of the Fermi level the density of states, per eV and atom and averaged over about 0.1 eV, is highest (0.80) at the upper end of that range. Within 1.5 eV of the Fermi level it is lowest (0.10) at −1.40 eV."]}, "run_times": {"this_property": ["Our DFT code, r²SCAN single point with density of states (8 atoms, 360 k-points, 2,057-point k-mesh for the density of states): 36 s on 16 vCPUs (AMD EPYC)."]}}